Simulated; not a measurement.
{"formula": "LaPtGa2Al4", "space_group": "P4/mmm", "property": "Bader charges", "method": {"name": "r²SCAN, with Bader's analysis of the density", "program": "our DFT code", "known_error": "In our tests on over 100 crystals, our DFT code's and VASP's mean charges of an element differed by 0.01 e in the median, and by about 0.3 e at most, in perchlorates, where our DFT code's match a calculation with all the electrons."}, "notes": ["A Bader charge is not an oxidation state: in a salt it's usually smaller, and in an alloy it also counts how the atoms share the space.", "Our own script averages the atoms' charges, and gives any maximum of the density on a bond between two like atoms of a non-metal or metalloid to those atoms.", "Electrons between the atoms, as in an electride, count as an atom's unless the density has a maximum there.", "The values leave out spin–orbit coupling."], "values": {"mean_charges_e": {"La": 1.42, "Pt": -4.46, "Ga": -1.78, "Al": 1.65}, "mean_basin_volumes_Å3": {"La": 22.8, "Pt": 39.4, "Ga": 26.7, "Al": 8.9}}, "structure": {"cell": {"a": 4.288, "c": 8.216}, "sites": [["La", "1a", 0, 0, 0], ["Pt", "1b", 0, 0, 0.5], ["Ga", "2h", 0.5, 0.5, 0.1482], ["Al", "4i", 0, 0.5, 0.3321]], "relaxed_in": "r²SCAN", "starting_structure": "a calculated one from the Open Quantum Materials Database"}, "ground_state": {"method": "r²SCAN", "program": "our DFT code", "energy_above_hull_meV_per_atom": 0, "magnetic_order": "none"}, "run_times": {"this_property": ["Our DFT code, r²SCAN single point with Bader charges (8 atoms, 576 k-points): 22 s on 4 vCPUs (AMD EPYC)."]}}